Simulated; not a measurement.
{"formula": "Ba4Ce3O10", "space_group": "I4/mmm", "property": "band gap under pressure", "method": {"name": "r²SCAN, from cells of slightly less and more volume with the shape and atoms relaxed, at 0 K", "program": "dft", "known_error": "In our tests of r²SCAN on nine mostly stiff crystals without moments, the gap's dE/d ln V was on average 1.0 eV from the measured one and its dE/dP 7 meV per GPa, though a soft crystal's error per GPa can be many times that."}, "notes": ["The remaining notes are on the crystal's structure and ground state.", "The gap in r²SCAN is typically 20 to 30% too narrow, by our tests."], "caution": "Some of these results are doubtful; see the notes after them.", "values": {"gap_slope_with_pressure_meV_per_GPa": null, "gap_slope_with_log_volume_eV": null, "least_direct_gap_slope_with_log_volume_eV": null, "hydrostatic_bulk_modulus_GPa": 108}, "structure": {"cell": {"a": 4.45, "c": 31.136}, "sites": [["Ba", "4e", 0, 0, 0.2954], ["Ba", "4e", 0, 0, 0.4297], ["Ce", "2a", 0, 0, 0], ["Ce", "4e", 0, 0, 0.143], ["O", "4c", 0, 0.5, 0], ["O", "4e", 0, 0, 0.0713], ["O", "4e", 0, 0, 0.2145], ["O", "8g", 0, 0.5, 0.1413]], "relaxed_in": "r²SCAN", "starting_structure": "a calculated one from the Alexandria database"}, "ground_state": {"method": "r²SCAN", "program": "dft", "energy_above_hull_meV_per_atom": 36, "band_gap_eV": 2.68, "magnetic_order": "none"}, "notes_on_the_results": {"notes": ["With 2% less and more volume (steps of 0.02 in ln V), and the shape and atoms relaxed, the pressure changes by +2.25 and −2.07 GPa, which is a bulk modulus of 108 GPa. Each 1% of volume changes a by 0.34% and c by 0.31%.", "The r²SCAN gap changes by +23 meV when squeezed and by −41 meV when stretched. Those make no single slope. The squeezed side alone gives a dE/d ln V of −1.17 eV and the stretched side −2.05, and neither counts as a result.", "The least direct gap changes by +23 meV when squeezed and by −41 meV when stretched. Those make no single slope. The squeezed side alone gives a dE/d ln V of −1.17 eV and the stretched side −2.03, and neither counts as a result.", "Its elastic constants didn't settle whether the structure is mechanically stable, and these results are for it with its symmetry kept."]}, "run_times": {"this_property": ["r²SCAN relaxation in a fixed cell, 5 runs (17 atoms, 144 k-points): from 14 s (3 steps) to 30 s (6 steps) on 16 vCPUs (Intel Xeon), summing to 99 s.", "r²SCAN single point with band energies, 3 runs (17 atoms, bands at 34 k-points): from 25 s (25 k-points) to 31 s (49 k-points) on 4 vCPUs (Intel Xeon), summing to 82 s.", "Together these used 32 vCPU-minutes."]}}